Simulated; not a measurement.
{"formula": "Sc4Ru2Cu", "space_group": "R-3m", "property": "electric field gradients and quadrupole couplings", "method": {"name": "r²SCAN", "program": "dft", "known_error": "In our tests on 74 crystals, 83 quadrupole couplings of various elements lay typically 10% from the measured ones, and within 25% four times in five, though small ones can be far off."}, "notes": ["The gradients are for atoms at rest. Vzz is the tensor's principal value of largest size. A coupling is the size of eQVzz/h, for the isotope's tabulated quadrupole moment Q (Stone, IAEA, INDC(NDS)-0833, 2021). A site's number counts its element's sites in the structure's order."], "caution": "Some of these results are doubtful; see the notes after them.", "structure": {"cell": {"a": 4.528, "c": 21.738}, "sites": [["Sc", "6c", 0, 0, 0.1284], ["Sc", "6c", 0, 0, 0.3794], ["Ru", "6c", 0, 0, 0.2538], ["Cu", "3a", 0, 0, 0]], "relaxed_in": "r²SCAN", "starting_structure": "a calculated one from the Alexandria database"}, "values": {"sites": {"Sc1": {"Vzz_1e21_V_per_m2": -1.62, "asymmetry": 0.0, "isotope": "45Sc", "quadrupole_coupling_size_MHz": 8.62, "highest_NQR_line_MHz": 1.85}, "Sc2": {"Vzz_1e21_V_per_m2": 1.56, "asymmetry": 0.0, "isotope": "45Sc", "quadrupole_coupling_size_MHz": 8.29, "highest_NQR_line_MHz": 1.78}, "Ru": {"Vzz_1e21_V_per_m2": 1.28, "asymmetry": 0.0, "isotope": "101Ru", "quadrupole_coupling_size_MHz": 14.2, "highest_NQR_line_MHz": 4.26}, "Cu": {"Vzz_1e21_V_per_m2": 0.72, "asymmetry": 0.0, "Vzz_axis": "along c (towards a neighbouring Sc)", "isotope": "63Cu", "quadrupole_coupling_size_MHz": 3.85, "highest_NQR_line_MHz": 1.93}}}, "ground_state": {"method": "r²SCAN", "program": "dft", "energy_above_hull_meV_per_atom": 88, "magnetic_order": "none"}, "notes_on_the_results": {"notes": ["By Löwdin's projections, Cu's d orbitals hold 9.70 electrons, and dxy + dx²−y² − (dxz + dyz)/2 − dz² is 0.00, with z along the axis of Vzz. These counts move charge from anions to cations, so they compare only between sites with like neighbours, and to about 0.03 electron. A positive imbalance makes Vzz more positive, but uneven p orbitals, which aren't counted, often outweigh it.", "At Sc1, Sc2 and Ru, a coarser mesh of k-points may change the gradient by up to a quarter, or by 0.04 × 10²¹ V/m² where it is small."]}, "run_times": {"this_property": ["r²SCAN single point with electric field gradients (7 atoms, 2,916 k-points): 13 s on 16 vCPUs (AMD EPYC).", "r²SCAN single point with electric field gradients (7 atoms, 1,372 k-points): 18 s on 4 vCPUs (AMD EPYC).", "r²SCAN single point (7 atoms, 864 k-points): 18 s on 4 vCPUs (AMD EPYC).", "Together these used 5.9 vCPU-minutes."]}}